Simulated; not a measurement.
{"material": "amorphous Zr₀.₈Hf₀.₂O₂ on monolayer MoTe₂", "family": "amorphous insulators on monolayer channels", "design": {"channel": "MoTe2", "host": "Zr", "guest": "Hf", "share": 0.2, "nitrogen": 0}, "what": "one periodic stack of amorphous Zr₀.₈Hf₀.₂O₂ and monolayer MoTe₂, with two interfaces", "formula": "Hf9Mo12Zr36H8O94Te24", "method": "A stack is periodic, with one perfect trigonal prismatic sheet of 12 formula units between the two faces of a film of the insulator. The film was melted and quenched alone by the learned potential PET-MAD, with every mass set to 25 u, and four hydrogens on each face, which extra anions balance (two H₂O in an oxide). Restraints kept it within 21 Å, the anions apart, and each hydrogen on an anion near its face. That potential, with D3's dispersion, laid the sheet on the film and set the stack's height. Then r²SCAN+rVV10 relaxed its atoms for up to about eight steps at Γ, and r²SCAN at one other k-point lined up the sheet and the film's middle by the potentials at their atoms. The insulator's edges are medians over 6 cells of the glass alone, which PET-MAD quenched and r²SCAN relaxed. They are from PBE0 with 1/ε∞ of exact exchange, in one snapshot of PET-MAD's zero-point and 300 K vibrations. The sheet is cut from the 2H crystal, as r²SCAN+rVV10 relaxes that. Its edges are the free sheet's in HSE06, each moved as spin–orbit coupling moves r²SCAN's. The code is our DFT code, but for the crystal, the spin–orbit shifts and the glass's ε∞, which are VASP's.", "check_against_measurements": {"summary": "This method failed its check, against 20 barriers for holes by photoemission on MoS₂ and WS₂ of one or more layers. A change of insulator was 1.31 eV off (root mean square), where 0.5 was allowed and predicting no change gives 1.28. The values were 1.0 eV off, and the worst, one each of TiO₂ and ZnO, 2.5 eV. Three changes of channel on silica were 0.95 eV off, against 0.57. Six conduction edges by internal photoemission were from 0.4 eV too low to 1.4 eV too high. These figures are from before hydrogen was tethered to the anions in the melt. The channel's gap, which the barrier for electrons subtracts, is unchecked, as are the density, the permittivity and the bonds.", "properties": {}}, "caveats": ["The barriers rest on the dipoles of the film's faces, which the potential and the assumed amount of hydrogen set, and the standard errors leave that out. The potential feels no long-range field, and nothing keeps a film unpolarised. So a stack's barriers are for the film's middle, between faces whose own can differ by 2 eV. An insulator that is grown on a sheet may meet it quite differently, and its screening of the sheet's gap isn't included.", "A stack has a gap if r²SCAN gives it over 0.3 eV at its one k-point. The others are averaged in, and the mean is unsound if they are the majority.", "By our own rule, a cell is partly crystallised if its cations' strongest Bragg peak is over half a perfect crystal's. Glassy ones have 0.15 to 0.4 of it, and some lie between.", "The hybrid's gaps of these glasses can miss those of real films by about 2 eV either way. Silica's is 9.9 eV against a measured 8.9 (Afanas'ev and Stesmans, 2000).", "The quick quench leaves defects in some films, such as molecules of water, or silicon with under four anions."], "this_stack": {"electron_barrier_ev": 1.157, "hole_barrier_ev": 2.995, "r2scan_gap_at_one_k_point_ev": 1.529}, "mean_of_all_stacks": {"electron_barrier_ev": 1.319, "hole_barrier_ev": 2.832, "percent_with_a_gap": 100.0}, "partly_crystallised": false, "strongest_bragg_peak_of_the_cations": 0.243, "closest_pair_across_without_hydrogen": {"atoms": "Te–O", "angstrom": 3.37}, "hydrogens_on_no_anion": 0, "quench_ps": 13.8, "structure_from_learned_potential": {"lattice_angstrom": [[12.271, 0.0, 0.0], [-6.135, 10.627, 0.0], [0.0, 0.0, 25.522]], "sites_fractional": [["Mo", 0.1727, 0.6782, 0.0589], ["Te", 0.8398, 0.345, 0.9896], ["Te", 0.8396, 0.3434, 0.1303], ["Mo", 0.3407, 0.0114, 0.059], ["Te", 0.0057, 0.6767, 0.9885], ["Te", 0.007, 0.6781, 0.13], ["Mo", 0.1724, 0.1771, 0.0586], ["Te", 0.8395, 0.8436, 0.9883], ["Te", 0.8391, 0.8432, 0.1292], ["Mo", 0.3396, 0.5103, 0.0586], ["Te", 0.0056, 0.1771, 0.9885], ["Te", 0.0061, 0.1765, 0.1295], ["Mo", 0.5062, 0.8437, 0.0591], ["Te", 0.1722, 0.51, 0.9887], ["Te", 0.1726, 0.5119, 0.1284], ["Mo", 0.5067, 0.3432, 0.0587], ["Te", 0.1731, 0.0101, 0.9886], ["Te", 0.1728, 0.0106, 0.129], ["Mo", 0.6727, 0.6774, 0.0586], ["Te", 0.34, 0.3435, 0.9883], ["Te", 0.3394, 0.343, 0.1287], ["Mo", 0.8394, 0.0102, 0.0591], ["Te", 0.5058, 0.6767, 0.9881], ["Te", 0.5059, 0.6767, 0.1292], ["Mo", 0.6731, 0.1777, 0.0596], ["Te", 0.3399, 0.844, 0.9886], ["Te", 0.3399, 0.8444, 0.1292], ["Mo", 0.841, 0.5113, 0.0598], ["Te", 0.5072, 0.177, 0.988], ["Te", 0.5067, 0.1775, 0.1296], ["Mo", 0.0058, 0.8432, 0.0591], ["Te", 0.674, 0.51, 0.9886], ["Te", 0.6731, 0.5113, 0.1284], ["Mo", 0.0058, 0.3433, 0.0595], ["Te", 0.6727, 0.0108, 0.9888], ["Te", 0.6728, 0.0102, 0.1295], ["Zr", 0.848, 0.7736, 0.346], ["O", 0.2353, 0.6353, 0.7725], ["Zr", 0.7067, 0.5776, 0.8112], ["O", 0.6661, 0.435, 0.5994], ["O", 0.8083, 0.9863, 0.5276], ["Zr", 0.9594, 0.0832, 0.3153], ["O", 0.1255, 0.4715, 0.4665], ["O", 0.8473, 0.7942, 0.5226], ["Hf", 0.4739, 0.6473, 0.6537], ["Zr", 0.2839, 0.2491, 0.3489], ["Zr", 0.2562, 0.8131, 0.5282], ["Zr", 0.4242, 0.4001, 0.4633], ["Hf", 0.091, 0.4641, 0.7474], ["O", 0.2257, 0.4535, 0.3553], ["O", 0.9927, 0.9383, 0.2945], ["O", 0.1367, 0.3013, 0.5226], ["O", 0.131, 0.447, 0.607], ["O", 0.0534, 0.0233, 0.7208], ["Zr", 0.78, 0.36, 0.5771], ["O", 0.2019, 0.7743, 0.31], ["Zr", 0.7747, 0.8502, 0.5835], ["O", 0.6869, 0.2889, 0.7816], ["O", 0.2595, 0.0423, 0.6472], ["O", 0.9981, 0.2344, 0.3669], ["O", 0.4561, 0.1769, 0.5872], ["Zr", 0.5059, 0.7145, 0.4703], ["O", 0.7813, 0.6366, 0.7245], ["O", 0.3243, 0.534, 0.6972], ["O", 0.119, 0.6351, 0.3947], ["O", 0.5987, 0.5867, 0.6346], ["O", 0.575, 0.9977, 0.6448], ["O", 0.3489, 0.3084, 0.6326], ["O", 0.1315, 0.6002, 0.6836], ["O", 0.8468, 0.5222, 0.4482], ["O", 0.0348, 0.4294, 0.8201], ["O", 0.8763, 0.7706, 0.6188], ["O", 0.64, 0.4213, 0.2573], ["O", 0.8727, 0.0251, 0.6212], ["O", 0.5868, 0.5088, 0.5096], ["O", 0.0627, 0.8223, 0.7489], ["Zr", 0.2265, 0.3813, 0.6504], ["Zr", 0.5019, 0.4281, 0.583], ["Hf", 0.8103, 0.2374, 0.3694], ["O", 0.8988, 0.9613, 0.3811], ["O", 0.5521, 0.3847, 0.4171], ["O", 0.6634, 0.8712, 0.4338], ["Hf", 0.0271, 0.8516, 0.5442], ["O", 0.6593, 0.1219, 0.4211], ["O", 0.1019, 0.1995, 0.6257], ["O", 0.9373, 0.405, 0.337], ["O", 0.8903, 0.2986, 0.4409], ["O", 0.5546, 0.4281, 0.7797], ["O", 0.1519, 0.2185, 0.2983], ["Zr", 0.4073, 0.5678, 0.3536], ["Zr", 0.5005, 0.2488, 0.7799], ["O", 0.7096, 0.7982, 0.3204], ["O", 0.6686, 0.2518, 0.5166], ["O", 0.3981, 0.9448, 0.5753], ["O", 0.3735, 0.5288, 0.491], ["O", 0.2565, 0.4449, 0.2459], ["Zr", 0.2008, 0.9835, 0.724], ["O", 0.4026, 0.7703, 0.5146], ["O", 0.4284, 0.2097, 0.3359], ["Hf", 0.6619, 0.938, 0.7011], ["O", 0.4739, 0.7257, 0.3051], ["Hf", 0.225, 0.4909, 0.5361], ["O", 0.8199, 0.128, 0.7088], ["O", 0.1006, 0.5306, 0.2678], ["O", 0.1722, 0.6247, 0.5388], ["O", 0.1811, 0.073, 0.3752], ["O", 0.6163, 0.5944, 0.873], ["Zr", 0.8658, 0.9216, 0.4578], ["O", 0.2427, 0.99, 0.524], ["Zr", 0.0779, 0.3016, 0.4392], ["O", 0.4974, 0.1888, 0.8524], ["O", 0.9458, 0.1316, 0.4693], ["Zr", 0.4881, 0.1081, 0.5204], ["Zr", 0.0783, 0.3692, 0.2986], ["Zr", 0.9784, 0.1482, 0.5577], ["O", 0.1157, 0.7722, 0.5908], ["O", 0.3728, 0.511, 0.5942], ["O", 0.291, 0.8592, 0.4502], ["Zr", 0.6324, 0.8914, 0.3575], ["Zr", 0.1305, 0.8996, 0.3217], ["Zr", 0.443, 0.0549, 0.6506], ["O", 0.7841, 0.2457, 0.8737], ["O", 0.0936, 0.3114, 0.7128], ["O", 0.8093, 0.914, 0.7155], ["O", 0.5005, 0.7735, 0.7185], ["Hf", 0.7313, 0.2289, 0.7154], ["O", 0.6034, 0.7711, 0.5403], ["Zr", 0.709, 0.5566, 0.4392], ["O", 0.2558, 0.3025, 0.4226], ["O", 0.8192, 0.7714, 0.8115], ["Zr", 0.9702, 0.1108, 0.6885], ["O", 0.9493, 0.2085, 0.2659], ["O", 0.3694, 0.2903, 0.5292], ["Zr", 0.0352, 0.6004, 0.3212], ["O", 0.056, 0.8329, 0.3878], ["O", 0.767, 0.0634, 0.3362], ["Zr", 0.0183, 0.5652, 0.4692], ["O", 0.0681, 0.0258, 0.5678], ["O", 0.9, 0.3862, 0.7381], ["Zr", 0.5951, 0.3921, 0.3303], ["O", 0.5207, 0.5842, 0.4168], ["O", 0.5939, 0.0174, 0.5229], ["O", 0.4417, 0.4311, 0.3273], ["O", 0.7982, 0.7431, 0.4244], ["O", 0.3288, 0.9093, 0.7046], ["Zr", 0.7657, 0.1409, 0.4892], ["Zr", 0.2556, 0.1445, 0.5868], ["Zr", 0.4991, 0.1081, 0.3789], ["O", 0.6196, 0.0383, 0.7548], ["O", 0.8912, 0.5305, 0.6353], ["Zr", 0.3098, 0.732, 0.7116], ["O", 0.3811, 0.7339, 0.6252], ["Zr", 0.8553, 0.3868, 0.8215], ["Hf", 0.3028, 0.7972, 0.3778], ["O", 0.3034, 0.9671, 0.366], ["O", 0.4184, 0.1164, 0.4485], ["O", 0.6309, 0.8261, 0.6336], ["O", 0.4913, 0.9411, 0.355], ["O", 0.0699, 0.7474, 0.4913], ["Zr", 0.9008, 0.8247, 0.7458], ["O", 0.316, 0.1205, 0.7676], ["O", 0.729, 0.5673, 0.3571], ["Hf", 0.5215, 0.8705, 0.5781], ["Zr", 0.7748, 0.5977, 0.6486], ["O", 0.8203, 0.5225, 0.8392], ["O", 0.9428, 0.4865, 0.5433], ["O", 0.8691, 0.2298, 0.5535], ["O", 0.6626, 0.2648, 0.3465], ["O", 0.043, 0.9552, 0.4722], ["O", 0.9604, 0.7108, 0.303], ["O", 0.5366, 0.1867, 0.704], ["Zr", 0.0662, 0.5895, 0.6099], ["Zr", 0.2004, 0.972, 0.4376], ["O", 0.7473, 0.2669, 0.6406], ["O", 0.4094, 0.7168, 0.401], ["H", 0.2515, 0.4967, 0.2182], ["H", 0.5139, 0.7251, 0.2727], ["H", 0.6636, 0.4584, 0.2231], ["H", 0.2763, 0.3857, 0.2296], ["H", 0.6535, 0.6785, 0.8866], ["H", 0.825, 0.1999, 0.8841], ["H", 0.5406, 0.0115, 0.772], ["H", 0.5738, 0.196, 0.8662]]}, "structure_after_r2scan": {"lattice_angstrom": [[12.271, 0.0, 0.0], [-6.135, 10.627, 0.0], [0.0, 0.0, 25.522]], "sites_fractional": [["Mo", 0.2325, 0.7409, 0.0712], ["Te", 0.8997, 0.4012, 0.0002], ["Te", 0.8987, 0.3994, 0.144], ["Mo", 0.4043, 0.0666, 0.0712], ["Te", 0.0649, 0.7337, 0.9999], ["Te", 0.0666, 0.7342, 0.1438], ["Mo", 0.2321, 0.2383, 0.0711], ["Te", 0.8991, 0.9006, 1.0], ["Te", 0.8979, 0.9001, 0.1437], ["Mo", 0.4047, 0.5663, 0.0705], ["Te", 0.065, 0.2333, 0.9999], ["Te", 0.0671, 0.2339, 0.1432], ["Mo", 0.5592, 0.8943, 0.0712], ["Te", 0.2311, 0.5667, 0.0029], ["Te", 0.2333, 0.5685, 0.1381], ["Mo", 0.56, 0.3938, 0.0713], ["Te", 0.2312, 0.0656, 0.0031], ["Te", 0.2321, 0.0664, 0.1399], ["Mo", 0.7322, 0.74, 0.0713], ["Te", 0.3991, 0.3989, 0.9991], ["Te", 0.3987, 0.3996, 0.1422], ["Mo", 0.9045, 0.0669, 0.072], ["Te", 0.5657, 0.7335, 0.9994], ["Te", 0.5645, 0.733, 0.1426], ["Mo", 0.7326, 0.2396, 0.0716], ["Te", 0.3988, 0.9007, 0.9993], ["Te", 0.399, 0.9008, 0.143], ["Mo", 0.9064, 0.5672, 0.0721], ["Te", 0.5662, 0.2336, 0.9996], ["Te", 0.5651, 0.2323, 0.1429], ["Mo", 0.059, 0.894, 0.072], ["Te", 0.7335, 0.5667, 0.0032], ["Te", 0.7332, 0.5679, 0.1384], ["Mo", 0.0594, 0.3942, 0.0718], ["Te", 0.7327, 0.0673, 0.0036], ["Te", 0.7314, 0.0664, 0.14], ["Zr", 0.8339, 0.7562, 0.3416], ["O", 0.2194, 0.6189, 0.769], ["Zr", 0.6941, 0.5673, 0.8068], ["O", 0.6535, 0.4212, 0.5947], ["O", 0.7936, 0.9719, 0.5231], ["Zr", 0.9361, 0.061, 0.3103], ["O", 0.1052, 0.4557, 0.4637], ["O", 0.833, 0.7803, 0.5181], ["Hf", 0.46, 0.6337, 0.6479], ["Zr", 0.2644, 0.2256, 0.3452], ["Zr", 0.2434, 0.8002, 0.5251], ["Zr", 0.4057, 0.3811, 0.4597], ["Hf", 0.0723, 0.448, 0.7446], ["O", 0.1944, 0.4277, 0.3605], ["O", 0.9786, 0.9213, 0.2908], ["O", 0.1222, 0.2867, 0.517], ["O", 0.1166, 0.4324, 0.6031], ["O", 0.0438, 0.011, 0.7167], ["Zr", 0.7679, 0.3452, 0.5733], ["O", 0.1858, 0.7546, 0.306], ["Zr", 0.7613, 0.8364, 0.5791], ["O", 0.6705, 0.2587, 0.7826], ["O", 0.248, 0.03, 0.6442], ["O", 0.974, 0.2123, 0.3624], ["O", 0.443, 0.1638, 0.5844], ["Zr", 0.4895, 0.6971, 0.4665], ["O", 0.7728, 0.6286, 0.7196], ["O", 0.3119, 0.5227, 0.6926], ["O", 0.0987, 0.6168, 0.3902], ["O", 0.5859, 0.5733, 0.6299], ["O", 0.564, 0.9853, 0.6403], ["O", 0.3335, 0.2941, 0.6288], ["O", 0.1185, 0.5858, 0.6796], ["O", 0.8302, 0.5096, 0.4458], ["O", 0.0158, 0.4093, 0.8167], ["O", 0.8636, 0.7565, 0.6141], ["O", 0.6181, 0.4116, 0.2549], ["O", 0.8575, 0.0111, 0.6169], ["O", 0.569, 0.4938, 0.5058], ["O", 0.053, 0.8103, 0.7463], ["Zr", 0.2125, 0.3677, 0.6469], ["Zr", 0.4886, 0.4127, 0.5793], ["Hf", 0.7923, 0.2198, 0.364], ["O", 0.8829, 0.9473, 0.377], ["O", 0.5361, 0.3683, 0.4145], ["O", 0.6448, 0.8516, 0.4292], ["Hf", 0.0123, 0.8374, 0.541], ["O", 0.6436, 0.1039, 0.4163], ["O", 0.0864, 0.1868, 0.6211], ["O", 0.9202, 0.3874, 0.3316], ["O", 0.8738, 0.2836, 0.435], ["O", 0.5522, 0.4184, 0.7681], ["O", 0.1312, 0.2023, 0.2961], ["Zr", 0.3786, 0.5433, 0.3514], ["Zr", 0.4925, 0.2397, 0.7784], ["O", 0.7034, 0.7902, 0.3135], ["O", 0.6552, 0.2387, 0.5126], ["O", 0.3858, 0.9328, 0.5718], ["O", 0.355, 0.5106, 0.4866], ["O", 0.2781, 0.4689, 0.2606], ["Zr", 0.1915, 0.9706, 0.7213], ["O", 0.39, 0.7587, 0.51], ["O", 0.4112, 0.1901, 0.3323], ["Hf", 0.6496, 0.9239, 0.6961], ["O", 0.4638, 0.7067, 0.3044], ["Hf", 0.208, 0.4749, 0.5319], ["O", 0.807, 0.114, 0.7045], ["O", 0.0926, 0.5122, 0.2651], ["O", 0.1599, 0.6122, 0.5354], ["O", 0.1635, 0.0504, 0.3704], ["O", 0.5968, 0.5685, 0.8675], ["Zr", 0.8507, 0.907, 0.4533], ["O", 0.2274, 0.9745, 0.5204], ["Zr", 0.0642, 0.2907, 0.4328], ["O", 0.4889, 0.215, 0.8547], ["O", 0.93, 0.1183, 0.4645], ["Zr", 0.4748, 0.096, 0.5169], ["Zr", 0.0609, 0.3468, 0.2958], ["Zr", 0.9642, 0.1342, 0.5525], ["O", 0.1018, 0.7586, 0.587], ["O", 0.3577, 0.4955, 0.5898], ["O", 0.2722, 0.8389, 0.4463], ["Zr", 0.6165, 0.8721, 0.3527], ["Zr", 0.1143, 0.8808, 0.317], ["Zr", 0.4319, 0.0421, 0.6476], ["O", 0.7738, 0.2628, 0.8846], ["O", 0.0796, 0.298, 0.709], ["O", 0.7987, 0.902, 0.711], ["O", 0.4878, 0.7592, 0.7133], ["Hf", 0.7192, 0.2145, 0.7125], ["O", 0.5883, 0.7558, 0.5362], ["Zr", 0.6915, 0.5426, 0.4359], ["O", 0.2389, 0.2788, 0.4192], ["O", 0.8076, 0.7598, 0.8072], ["Zr", 0.957, 0.0958, 0.6842], ["O", 0.9297, 0.192, 0.2619], ["O", 0.3557, 0.2732, 0.5256], ["Zr", 0.0195, 0.5811, 0.3158], ["O", 0.0359, 0.8138, 0.3832], ["O", 0.7466, 0.0448, 0.3304], ["Zr", 0.0026, 0.5534, 0.4651], ["O", 0.0534, 0.0114, 0.564], ["O", 0.8825, 0.3736, 0.7349], ["Zr", 0.5754, 0.3741, 0.3282], ["O", 0.5021, 0.5664, 0.4122], ["O", 0.5807, 0.0052, 0.5186], ["O", 0.4186, 0.4088, 0.3269], ["O", 0.7821, 0.7286, 0.4198], ["O", 0.3172, 0.8946, 0.7008], ["Zr", 0.7522, 0.1284, 0.4842], ["Zr", 0.2413, 0.1295, 0.5834], ["Zr", 0.4813, 0.088, 0.3747], ["O", 0.6043, 0.0191, 0.7504], ["O", 0.8784, 0.517, 0.6316], ["Zr", 0.2964, 0.7152, 0.7084], ["O", 0.368, 0.7209, 0.6199], ["Zr", 0.8375, 0.3711, 0.8216], ["Hf", 0.2848, 0.7781, 0.3742], ["O", 0.2857, 0.947, 0.3622], ["O", 0.4036, 0.0976, 0.4446], ["O", 0.6177, 0.8126, 0.6289], ["O", 0.4731, 0.9196, 0.352], ["O", 0.0564, 0.7366, 0.4873], ["Zr", 0.8913, 0.8136, 0.742], ["O", 0.3096, 0.1044, 0.7657], ["O", 0.7121, 0.5505, 0.354], ["Hf", 0.5097, 0.8589, 0.5733], ["Zr", 0.7616, 0.5833, 0.6445], ["O", 0.8106, 0.5135, 0.8318], ["O", 0.9294, 0.4753, 0.5396], ["O", 0.8555, 0.2166, 0.5492], ["O", 0.6443, 0.2479, 0.3425], ["O", 0.0279, 0.9414, 0.4681], ["O", 0.944, 0.6923, 0.2986], ["O", 0.5269, 0.1732, 0.7009], ["Zr", 0.0534, 0.5763, 0.6061], ["Zr", 0.1812, 0.9506, 0.4339], ["O", 0.7339, 0.2544, 0.6375], ["O", 0.3853, 0.6928, 0.3983], ["H", 0.261, 0.5265, 0.2401], ["H", 0.5042, 0.7027, 0.2725], ["H", 0.667, 0.4753, 0.2293], ["H", 0.3195, 0.4369, 0.2377], ["H", 0.6019, 0.6372, 0.8874], ["H", 0.7807, 0.1954, 0.9004], ["H", 0.5227, 0.9925, 0.7651], ["H", 0.5573, 0.2204, 0.8753]]}, "definitions": "The barrier for holes is the channel's valence edge less the insulator's, and that for electrons is the insulator's conduction edge less the channel's. By our own rule, the glass's valence edge passes over one filled level for every 20 anions, which in oxides usually puts it 0.2 to 0.7 eV under the highest, and with nitrogen can put it further. Its conduction edge passes over up to as many empty levels that are spread over fewer than ten atoms.", "run_times": ["r²SCAN and HSE06 on the channel in our DFT code, 2 runs (3 to 12 atoms): 17 to 235 s each on 16 vCPUs (AMD EPYC, Intel Xeon).", "melt, quench and vibrations of the glass with PET-MAD, 6 runs (105 atoms): 776 to 2,480 s each on 4 vCPUs (AMD EPYC, Intel Xeon).", "r²SCAN relaxation of the glass in our DFT code, 6 runs (105 atoms): 126 to 591 s each on 16 vCPUs (AMD EPYC, Intel Xeon).", "levels of the glass in our DFT code, once with HSE06 and twice with dielectric-dependent PBE0, 6 runs (105 atoms): 230 to 538 s each on 16 vCPUs (AMD EPYC, Intel Xeon).", "melt and quench of the film with PET-MAD, 16 runs (147 atoms): 1,835 to 2,828 s each on 4 vCPUs (AMD EPYC).", "relaxation of the sheet on the film with PET-MAD and D3, 16 runs (183 atoms): 427 to 853 s each on 4 vCPUs (AMD EPYC).", "r²SCAN+rVV10 relaxation of the stack in our DFT code, 16 runs (183 atoms): 110 to 487 s each on 16 vCPUs (AMD EPYC, Intel Xeon)."]}